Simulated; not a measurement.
{"formula": "Mo5B3", "space_group": "I4/mcm", "property": "Raman spectrum", "method": {"name": "harmonic modes at Γ, from force constants by perturbation theory in r²SCAN", "program": "The DFT code, with our own scripts for the modes and their symmetries", "known_error": "In our tests on 8 metals, half of 23 measured Raman lines were met within 2.1%, but three were 13 to 15% off."}, "notes": ["Only a few kinds of bond are examined in naming a mode's motion, so it may also stretch others.", "The lines' areas aren't calculated.", "The k-points can move a metal's low modes far: in our tests a denser mesh raised one by half in one metal, and made a large imaginary one real in another."], "caution": "Some of these results are doubtful; see the notes after them.", "values": {"lines_allowed_by_symmetry": 13, "strongest_line_cm-1": null, "strongest_line_percent_of_area": null, "strongest_line_efficiency_1e-9_per_cm_per_sr": null, "total_efficiency_1e-9_per_cm_per_sr": null, "lines": [{"frequency_cm-1": 176, "symmetry": "Eg", "kinetic_energy_and_motion": "Mo 100%"}, {"frequency_cm-1": 179, "symmetry": "B1g", "kinetic_energy_and_motion": "Mo 99%"}, {"frequency_cm-1": 191, "symmetry": "Eg", "kinetic_energy_and_motion": "Mo 99%"}, {"frequency_cm-1": 199, "symmetry": "B2g", "kinetic_energy_and_motion": "Mo 100%"}, {"frequency_cm-1": 200, "symmetry": "A1g", "kinetic_energy_and_motion": "Mo 98%"}, {"frequency_cm-1": 237, "symmetry": "Eg", "kinetic_energy_and_motion": "Mo 97%"}, {"frequency_cm-1": 248, "symmetry": "B2g", "kinetic_energy_and_motion": "Mo 99%"}, {"frequency_cm-1": 268, "symmetry": "A1g", "kinetic_energy_and_motion": "Mo 99%"}, {"frequency_cm-1": 457, "symmetry": "Eg", "kinetic_energy_and_motion": "B 97%; stretches Mo–B"}, {"frequency_cm-1": 540, "symmetry": "Eg", "kinetic_energy_and_motion": "B 99%; turns B₂ groups"}, {"frequency_cm-1": 553, "symmetry": "A1g", "kinetic_energy_and_motion": "B 97%; stretches B–B"}, {"frequency_cm-1": 558, "symmetry": "B2g", "kinetic_energy_and_motion": "B 99%; stretches B–B"}, {"frequency_cm-1": 611, "symmetry": "B1g", "kinetic_energy_and_motion": "B 99%; turns B₂ groups"}], "optical_modes_by_where_symmetry_allows_them": {"Raman": "3A1g + 2B1g + 3B2g + 5Eg", "infrared": "4A2u + 7Eu", "neither Raman nor infrared": "2A1u + 3A2g + 3B1u + B2u"}}, "structure": {"cell": {"a": 5.882, "c": 10.863}, "sites": [["Mo", "4c", 0, 0, 0], ["Mo", "16l", 0.1685, 0.6685, 0.1453], ["B", "4a", 0, 0, 0.25], ["B", "8h", 0.383, 0.883, 0]], "relaxed_in": "r²SCAN", "starting_structure": "a calculated one from the Open Quantum Materials Database"}, "ground_state": {"method": "r²SCAN", "program": "dft", "energy_above_hull_meV_per_atom": 24, "magnetic_order": "none"}, "notes_on_the_results": {"notes": ["In r²SCAN the crystal has no gap, so any laser would be in resonance.", "A separate calculation of its harmonic spectrum, by frozen waves, found no imaginary mode at its own wavevectors."]}, "run_times": {"this_property": ["r²SCAN DFPT Γ-point phonons with their ground state (16 atoms, 432 k-points): 34 min on 16 vCPUs (Intel Xeon)."]}}